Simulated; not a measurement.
{"formula": "Tl2U2HfTe6", "space_group": "C2/m", "property": "electric field gradients and quadrupole couplings", "method": {"name": "r²SCAN+rVV10", "program": "dft", "known_error": "In our tests on 74 crystals, none a known magnet or with a U, 83 quadrupole couplings lay typically 10% from the measured ones, but small ones can be far off, and in four salts with nearly degenerate d orbitals Fe's Mössbauer splittings were mostly 1.6 to 3 times too large."}, "notes": ["The gradients are for atoms at rest. Vzz is the tensor's principal value of largest size. A coupling is the size of eQVzz/h, for the isotope's tabulated quadrupole moment Q (Stone, IAEA, INDC(NDS)-0833, 2021). A site's number counts its element's sites in the structure's order.", "Spin–orbit coupling is left out, which can move the gradients at and beside Tl, U, Hf and Te. In our tests it moved some heavy elements' by next to nothing, and Bi's in Bi₂Se₃ by over half.", "We haven't compared a gradient at Tl with measurement, so the known error doesn't cover it.", "The gradients are those of the magnetic state, whose order, uneven filling of the orbitals or slight distortion can give a site a gradient or an asymmetry that the structure's symmetry forbids. Where it makes a site's atoms differ, the largest is given. An NQR line leaves out the hyperfine field of that order, which would split it.", "The remaining notes are on the crystal's structure and ground state.", "A partly filled 5f shell has several states in r²SCAN, and a calculation can end in one that is up to 0.1 eV per atom above the lowest, with another gap and another ranking of the magnetic orders. In our tests, r²SCAN's volumes for metals with moments on uranium ran from 4% too small to 7% too large.", "DFT can miss strong correlation in the 5f bands of uranium, so the real states at the Fermi level may be quite different.", "r²SCAN+rVV10 can give a metal moments that are too large, or that the real one lacks, and can choose the wrong order."], "caution": "Some of these results are doubtful; see the notes after them.", "structure": {"cell": {"a": 7.542, "b": 13.015, "c": 8.495, "beta": 108.09}, "sites": [["Tl", "4g", 0, 0.1732, 0], ["U", "4h", 0, 0.3317, 0.5], ["Hf", "2c", 0, 0, 0.5], ["Te", "4i", 0.2364, 0, 0.2834], ["Te", "8j", 0.2341, 0.1536, 0.7178]], "relaxed_in": "r²SCAN+rVV10", "starting_structure": "a calculated one from the Alexandria database"}, "values": {"sites": {"Tl": {"Vzz_1e21_V_per_m2": -3.38, "asymmetry": 0.22}, "U": {"Vzz_1e21_V_per_m2": null}, "Hf": {"Vzz_1e21_V_per_m2": -5.81, "asymmetry": 0.29, "Vzz_axis": "at 56° to its shortest bond (to Te)", "isotope": "177Hf", "quadrupole_coupling_size_MHz": 474, "highest_NQR_line_MHz": 101}, "Te1": {"Vzz_1e21_V_per_m2": 3.55, "asymmetry": 0.39}, "Te2": {"Vzz_1e21_V_per_m2": 9.62, "asymmetry": 0.81}}}, "ground_state": {"method": "r²SCAN+rVV10", "program": "dft", "energy_above_hull_meV_per_atom": 38, "magnetic_order": "ferromagnetic", "kind_of_order_is_decided_in_this_method": false}, "notes_on_the_results": {"notes": ["In 10²¹ V/m², Vzz comes out as +1.49 (asymmetry 0.80) at U. That isn't given as a value, since the f shell may be partly filled, and this calculation can't be relied on for which of its orbitals are filled.", "At Tl, Te1 and Te2, a coarser mesh of k-points may change the gradient by up to a quarter, or by 0.04 × 10²¹ V/m² where it is small.", "Where the asymmetry is near 1, Vzz's sign and axis say little.", "The remaining notes are on the crystal's structure and ground state.", "The ground state's moments on uranium are the spins alone, without the orbital moments that spin–orbit coupling brings. The real moments on uranium, and their order, may be quite different, and in many such metals they vanish.", "The magnetic order is undecided, since an order that lay near or below parallel spins in rougher runs has no final run on this structure.", "The gap depends on the magnetic order: on the k-points of the final runs in r²SCAN+rVV10, an order with opposed spins at +13.3 meV per U has a gap of about 0.4 eV, where the given order has none.", "The ground state's bands, in r²SCAN+rVV10, touch or overlap only slightly, and that functional can close a real gap.", "Spin–orbit coupling takes the ground state's density of states at the Fermi level from 0.04 to 0.12 per eV per atom."]}, "run_times": {"this_property": ["r²SCAN+rVV10 single point with electric field gradients, 2 runs (22 atoms, spin-polarised): 41 min (120 k-points) and 52 min (280 k-points) on 32 vCPUs (Intel Xeon)."]}}